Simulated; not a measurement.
{"material": "ScRu on c-BN(001)", "family": "contacts to nitride semiconductors", "design": {"semiconductor": "c-BN", "face": "(001)", "contact": "ScRu"}, "name": "ScRu on c-BN(001)", "semiconductor": "c-BN", "semiconductor_face": "(001)", "contact": "ScRu", "contact_structure": "relaxed from COD 1523180", "contact_space_group": "Pm-3m", "spin": "none, so any magnetic order is left out", "terminating_element": null, "segregated_element": null, "method": "Periodic cells of alternating semiconductor and contact, each with two interfaces and its own orientation of the contact, which takes the strain. The learned potential PET-MAD chose each cell's endings and arrangement. Our DFT code then relaxed all but the semiconductor's middle in r²SCAN (PAW, 480 eV). A barrier joins r²SCAN's Fermi level to the bulk's HSE06 band edges through the electrostatic potential in that middle, with spin–orbit coupling in the valence edge. It and the interface energy are means of the cell's two interfaces. The interface energy is against the bulk semiconductor and the strained contact, whose strain energy is the learned potential's, at the chemical potentials given, which are in the middle of any range that is left free, and against the pure element for any added atoms. That with no reservoir has each cell at the potentials that favour it least, of those that the two crystals allow. A relaxation has settled once its forces are under 0.12 eV/Å and the next step promises under 0.03 eV, or once they are under 0.35 eV/Å and two steps have gained under 0.03 eV.", "check_against_measurements": {"summary": "This method failed its comparison with measurements on such contacts. Against published electron barriers of 13 contacts on GaN and AlN, it was 1.16 eV off (root mean square), though studies of n-type and p-type layers differ by more than that among themselves. Within one study, the difference between two contacts was 1.00 eV off, which is worse than the 0.42 eV of predicting none. AlGaN₂, BN, most compounds and interface energies are unchecked. That comparison came before the search was made to favour stoichiometric faces, and a rerun of most of its cases was still worse than predicting none. The calculated gaps of GaN and AlN are 3.15 and 5.61 eV, against a measured 3.43 (Liu et al., MRS Proceedings) and 6.02 (Physical Review B 82, 075208, 2010). So these values are this method's, and aren't known to be a real contact's.", "properties": {}}, "notes": ["with one cell, the barrier is that of the arrangement found, and another search could give a different one", "every interface is clean and at 0 K; the search lets the outer 3 to 4 Å of each crystal mix, which for a reactive metal can take up most or all of the contact, as that may be only 11 Å thick", "the search is short and can miss the lowest arrangement, and the barriers have no image lowering or band bending", "the k-mesh is shifted to leave out the zone's centre, so states at a band's very edge aren't sampled; a negative barrier means that the Fermi level lies in the band, and its size is rough", "VASP supplied the band edges' small steps from the k-mesh to the true extrema, and the spin–orbit shift", "in choosing the cells, any more or less N than a stoichiometric face has was priced at whichever end of the semiconductor's range of chemical potentials favours it least"], "electron_barrier_eV": 3.01, "hole_barrier_eV": 2.77, "hse06_band_gap_eV": 5.78, "interface_energy_J_per_m2": 2.73, "interface_energy_with_no_reservoir_J_per_m2": 3.18, "values_are": "means over the cells", "cells_without_a_result": 0, "barrier_standard_error_eV": 0.56, "barrier_standard_error_is": "from the difference between a cell's two interfaces", "chemical_potentials_against_the_elements_eV": {"B": -1.32, "N": -1.32, "Sc": -0.58, "Ru": -0.58}, "cells": [{"contact_face": "(100)", "contact_strains_percent": [1.2, 1.2], "area_angstrom2": 52.2, "formula": "B68N68Ru20Sc25", "electron_barrier_eV": 3.01, "hole_barrier_eV": 2.77, "interface_energy_J_per_m2": 2.73, "rough_electron_barriers_at_the_semiconductors_upper_and_lower_faces_from_the_field_in_its_middle_eV": [3.57, 2.45], "k_mesh": [4, 4, 1], "largest_force_eV_per_angstrom": 0.315, "relaxation_settled": true, "thickest_mixed_layer_angstrom": 0.0, "contact_atoms": 45, "contact_atoms_over_3.6_angstrom_from_the_semiconductors": 28, "structure_from_the_learned_potential": {"lattice_angstrom": [[5.11, 5.11, 0.0], [-5.11, 5.11, 0.0], [2.88, 0.271, 30.289]], "species": ["Sc", "Sc", "Sc", "Sc", "Sc", "Ru", "Ru", "Ru", "Ru", "Ru", "Sc", "Sc", "Sc", "Sc", "Sc", "B", "B", "B", "N", "N", "N", "N", "N", "N", "N", "B", "B", "B", "B", "B", "B", "B", "B", "N", "N", "N", "N", "N", "N", "N", "N", "B", "B", "B", "B", "B", "B", "B", "B", "N", "N", "N", "N", "N", "N", "N", "N", "B", "B", "B", "B", "B", "B", "B", "B", "N", "N", "N", "N", "N", "N", "N", "N", "B", "B", "B", "B", "B", "B", "B", "B", "N", "N", "N", "N", "N", "N", "N", "N", "B", "B", "B", "B", "B", "B", "B", "B", "N", "N", "N", "N", "N", "N", "N", "N", "B", "B", "B", "B", "B", "B", "B", "B", "N", "N", "N", "N", "N", "N", "N", "N", "B", "B", "B", "B", "B", "B", "B", "B", "N", "N", "N", "N", "N", "N", "N", "N", "B", "B", "B", "B", "B", "B", "B", "B", "N", "N", "N", "N", "B", "N", "Sc", "Sc", "Sc", "Sc", "Sc", "Ru", "Ru", "Ru", "Ru", "Ru", "Sc", "Sc", "Sc", "Sc", "Sc", "Ru", "Ru", "Ru", "Ru", "Ru", "Sc", "Sc", "Sc", "Sc", "Sc", "Ru", "Ru", "Ru", "Ru", "Ru"], "cartesian_positions_angstrom": [[1.324, 1.498, -11.313], [-0.754, 5.597, -11.327], [0.305, 8.671, -11.264], [2.35, 4.558, -11.258], [-1.707, 2.536, -11.244], [1.379, 6.619, -9.792], [0.273, 3.623, -9.666], [-2.773, 4.613, -9.454], [4.384, 5.47, -9.435], [-1.794, 7.709, -9.439], [1.109, 1.636, -8.312], [-0.633, 5.668, -8.256], [0.424, 8.304, -8.107], [2.27, 4.884, -7.991], [-1.707, 2.53, -7.894], [-2.685, 4.966, -7.248], [-2.226, 7.674, -7.194], [4.873, 5.231, -7.107], [-2.553, 6.349, -6.469], [0.028, 6.3, -6.366], [2.581, 6.354, -6.357], [-0.022, 1.379, -6.335], [-2.548, 3.864, -6.289], [2.566, 3.69, -6.274], [-0.039, 9.103, -6.261], [1.305, 6.372, -5.576], [-1.177, 6.358, -5.484], [3.768, 6.416, -5.469], [1.244, 1.3, -5.45], [1.221, 8.963, -5.396], [-1.242, 8.957, -5.37], [1.58, 3.794, -5.232], [-1.583, 3.842, -5.215], [1.29, 5.068, -4.545], [-1.264, 5.098, -4.531], [1.264, 2.553, -4.524], [1.267, 7.669, -4.526], [-1.289, 2.582, -4.515], [-1.255, 7.644, -4.52], [-3.828, 5.141, -4.515], [3.823, 5.132, -4.491], [5.104, 5.122, -3.6], [-0.012, 2.561, -3.596], [-2.596, 2.555, -3.592], [-2.58, 5.122, -3.586], [2.594, 2.544, -3.589], [2.58, 5.118, -3.59], [0.018, 5.099, -3.613], [0.013, 7.652, -3.609], [0.0, 1.278, -2.71], [0.0, 3.832, -2.71], [-2.555, 3.832, -2.71], [-2.555, 6.387, -2.71], [2.555, 3.832, -2.71], [2.555, 6.387, -2.71], [0.0, 6.387, -2.71], [0.0, 8.942, -2.71], [-3.832, 3.832, -1.807], [1.278, 1.278, -1.807], [3.832, 6.387, -1.807], [-1.278, 3.832, -1.807], [-1.278, 6.387, -1.807], [3.832, 3.832, -1.807], [1.278, 3.832, -1.807], [1.278, 6.387, -1.807], [-3.832, 5.11, -0.903], [1.278, 2.555, -0.903], [-1.278, 2.555, -0.903], [-1.278, 5.11, -0.903], [-1.278, 7.665, -0.903], [3.832, 5.11, -0.903], [1.278, 5.11, -0.903], [1.278, 7.665, -0.903], [-2.555, 2.555, 0.0], [-2.555, 5.11, 0.0], [5.11, 5.11, 0.0], [0.0, 2.555, 0.0], [0.0, 5.11, 0.0], [0.0, 7.665, 0.0], [2.555, 2.555, 0.0], [2.555, 5.11, 0.0], [-2.555, 3.832, 0.903], [-2.555, 6.387, 0.903], [0.0, 1.278, 0.903], [0.0, 3.832, 0.903], [0.0, 6.387, 0.903], [0.0, 8.942, 0.903], [2.555, 3.832, 0.903], [2.555, 6.387, 0.903], [3.832, 6.387, 1.807], [-1.278, 3.832, 1.807], [-3.832, 3.832, 1.807], [1.278, 1.278, 1.807], [1.278, 3.832, 1.807], [1.278, 6.387, 1.807], [-1.278, 6.387, 1.807], [3.832, 3.832, 1.807], [-1.278, 2.555, 2.71], [-1.278, 5.11, 2.71], [-3.832, 5.11, 2.71], [1.278, 2.555, 2.71], [1.278, 5.11, 2.71], [1.278, 7.665, 2.71], [-1.278, 7.665, 2.71], [3.832, 5.11, 2.71], [5.123, 5.107, 3.605], [0.0, 2.56, 3.607], [2.555, 7.66, 3.607], [-2.557, 5.102, 3.604], [2.556, 2.551, 3.606], [2.554, 5.11, 3.596], [-0.007, 5.106, 3.606], [0.0, 7.664, 3.606], [2.55, 6.385, 4.494], [2.552, 3.828, 4.496], [0.022, 1.29, 4.51], [-0.016, 6.379, 4.511], [-2.557, 6.37, 4.512], [0.018, 8.938, 4.517], [-2.553, 3.837, 4.516], [-0.011, 3.831, 4.531], [-1.263, 1.27, 5.346], [3.838, 3.834, 5.374], [1.26, 6.354, 5.376], [1.282, 3.841, 5.412], [-1.296, 6.37, 5.409], [-3.806, 3.827, 5.429], [-3.815, 6.396, 5.433], [-1.306, 3.837, 5.446], [3.847, 5.14, 6.222], [-1.296, 7.626, 6.278], [1.278, 5.094, 6.282], [-1.294, 2.542, 6.31], [1.3, 7.669, 6.329], [1.314, 2.557, 6.362], [-1.314, 5.115, 6.376], [-3.827, 5.103, 6.378], [2.56, 7.18, 6.979], [2.608, 2.791, 7.124], [2.602, 5.303, 7.129], [5.04, 5.146, 7.238], [-0.001, 7.63, 7.246], [-2.579, 5.222, 7.271], [-0.06, 2.54, 7.324], [0.034, 5.099, 7.322], [-0.332, 8.92, 8.022], [0.156, 6.382, 8.074], [-0.067, 1.28, 8.155], [-0.023, 3.824, 8.156], [3.178, 3.908, 8.345], [-2.596, 5.539, 8.666], [1.929, 5.949, 9.388], [1.195, 2.609, 9.429], [-1.725, 3.813, 9.543], [-1.009, 6.966, 9.601], [-4.887, 4.904, 9.677], [3.096, 3.892, 10.996], [-0.905, 1.765, 11.139], [-2.893, 5.802, 11.18], [0.129, 4.796, 11.174], [1.193, 7.876, 11.184], [1.17, 2.771, 12.691], [2.164, 5.846, 12.69], [-0.91, 6.893, 12.73], [-1.904, 3.789, 12.74], [0.117, 9.939, 12.75], [-2.941, 5.858, 14.278], [1.139, 7.896, 14.294], [0.122, 4.832, 14.272], [-0.896, 1.765, 14.277], [3.179, 3.82, 14.266], [0.118, 9.951, 15.878], [-0.903, 6.878, 15.862], [-1.926, 3.816, 15.877], [2.164, 5.865, 15.85], [1.138, 2.793, 15.865], [-2.957, 5.861, 17.51], [1.136, 7.916, 17.504], [0.112, 4.829, 17.488], [-0.897, 1.78, 17.446], [3.178, 3.815, 17.453]]}, "structure_relaxed_in_r2scan": {"lattice_angstrom": [[5.11, 5.11, 0.0], [-5.11, 5.11, 0.0], [2.993, 0.276, 30.276]], "species": ["Sc", "Sc", "Sc", "Sc", "Sc", "Ru", "Ru", "Ru", "Ru", "Ru", "Sc", "Sc", "Sc", "Sc", "Sc", "B", "B", "B", "N", "N", "N", "N", "N", "N", "N", "B", "B", "B", "B", "B", "B", "B", "B", "N", "N", "N", "N", "N", "N", "N", "N", "B", "B", "B", "B", "B", "B", "B", "B", "N", "N", "N", "N", "N", "N", "N", "N", "B", "B", "B", "B", "B", "B", "B", "B", "N", "N", "N", "N", "N", "N", "N", "N", "B", "B", "B", "B", "B", "B", "B", "B", "N", "N", "N", "N", "N", "N", "N", "N", "B", "B", "B", "B", "B", "B", "B", "B", "N", "N", "N", "N", "N", "N", "N", "N", "B", "B", "B", "B", "B", "B", "B", "B", "N", "N", "N", "N", "N", "N", "N", "N", "B", "B", "B", "B", "B", "B", "B", "B", "N", "N", "N", "N", "N", "N", "N", "N", "B", "B", "B", "B", "B", "B", "B", "B", "N", "N", "N", "N", "B", "N", "Sc", "Sc", "Sc", "Sc", "Sc", "Ru", "Ru", "Ru", "Ru", "Ru", "Sc", "Sc", "Sc", "Sc", "Sc", "Ru", "Ru", "Ru", "Ru", "Ru", "Sc", "Sc", "Sc", "Sc", "Sc", "Ru", "Ru", "Ru", "Ru", "Ru"], "cartesian_positions_angstrom": [[1.234, 1.497, -11.292], [-0.855, 5.618, -11.304], [0.214, 8.673, -11.254], [2.286, 4.569, -11.233], [-1.796, 2.557, -11.238], [1.338, 6.608, -9.777], [0.189, 3.637, -9.712], [-2.84, 4.63, -9.374], [4.345, 5.504, -9.432], [-1.868, 7.701, -9.405], [1.023, 1.735, -8.272], [-0.612, 5.619, -8.235], [0.351, 8.253, -8.108], [2.275, 4.88, -7.984], [-1.781, 2.55, -7.901], [-2.72, 4.981, -7.257], [-2.218, 7.659, -7.197], [4.912, 5.209, -7.142], [-2.558, 6.344, -6.44], [0.035, 6.28, -6.367], [2.577, 6.354, -6.368], [-0.012, 1.347, -6.336], [-2.556, 3.88, -6.28], [2.578, 3.69, -6.267], [-0.035, 9.092, -6.268], [1.31, 6.364, -5.581], [-1.17, 6.36, -5.493], [3.772, 6.405, -5.49], [1.242, 1.299, -5.444], [1.224, 8.958, -5.406], [-1.246, 8.959, -5.388], [1.565, 3.789, -5.249], [-1.562, 3.85, -5.233], [1.295, 5.07, -4.546], [-1.256, 5.106, -4.524], [1.259, 2.552, -4.519], [1.261, 7.663, -4.536], [-1.284, 2.578, -4.522], [-1.256, 7.645, -4.522], [-3.831, 5.142, -4.507], [3.825, 5.127, -4.498], [5.101, 5.121, -3.609], [-0.012, 2.56, -3.601], [-2.6, 2.55, -3.613], [-2.577, 5.124, -3.596], [2.595, 2.541, -3.599], [2.577, 5.119, -3.603], [0.028, 5.099, -3.618], [0.009, 7.651, -3.622], [0.0, 1.278, -2.71], [0.0, 3.832, -2.71], [-2.555, 3.832, -2.71], [-2.555, 6.387, -2.71], [2.555, 3.832, -2.71], [2.555, 6.387, -2.71], [0.0, 6.387, -2.71], [0.0, 8.942, -2.71], [-3.832, 3.832, -1.807], [1.278, 1.278, -1.807], [3.832, 6.387, -1.807], [-1.278, 3.832, -1.807], [-1.278, 6.387, -1.807], [3.832, 3.832, -1.807], [1.278, 3.832, -1.807], [1.278, 6.387, -1.807], [-3.832, 5.11, -0.903], [1.278, 2.555, -0.903], [-1.278, 2.555, -0.903], [-1.278, 5.11, -0.903], [-1.278, 7.665, -0.903], [3.832, 5.11, -0.903], [1.278, 5.11, -0.903], [1.278, 7.665, -0.903], [-2.555, 2.555, 0.0], [-2.555, 5.11, 0.0], [5.11, 5.11, 0.0], [0.0, 2.555, 0.0], [0.0, 5.11, 0.0], [0.0, 7.665, 0.0], [2.555, 2.555, 0.0], [2.555, 5.11, 0.0], [-2.555, 3.832, 0.903], [-2.555, 6.387, 0.903], [0.0, 1.278, 0.903], [0.0, 3.832, 0.903], [0.0, 6.387, 0.903], [0.0, 8.942, 0.903], [2.555, 3.832, 0.903], [2.555, 6.387, 0.903], [3.832, 6.387, 1.807], [-1.278, 3.832, 1.807], [-3.832, 3.832, 1.807], [1.278, 1.278, 1.807], [1.278, 3.832, 1.807], [1.278, 6.387, 1.807], [-1.278, 6.387, 1.807], [3.832, 3.832, 1.807], [-1.278, 2.555, 2.71], [-1.278, 5.11, 2.71], [-3.832, 5.11, 2.71], [1.278, 2.555, 2.71], [1.278, 5.11, 2.71], [1.278, 7.665, 2.71], [-1.278, 7.665, 2.71], [3.832, 5.11, 2.71], [5.122, 5.114, 3.615], [0.001, 2.566, 3.622], [2.551, 7.662, 3.611], [-2.559, 5.105, 3.62], [2.554, 2.553, 3.616], [2.552, 5.111, 3.608], [-0.007, 5.103, 3.62], [0.003, 7.668, 3.619], [2.546, 6.393, 4.495], [2.554, 3.83, 4.504], [0.018, 1.291, 4.515], [-0.013, 6.379, 4.512], [-2.565, 6.376, 4.515], [0.016, 8.948, 4.518], [-2.565, 3.83, 4.518], [-0.015, 3.833, 4.539], [-1.27, 1.289, 5.378], [3.849, 3.842, 5.383], [1.26, 6.37, 5.406], [1.271, 3.846, 5.42], [-1.301, 6.37, 5.416], [-3.812, 3.831, 5.448], [-3.818, 6.396, 5.446], [-1.317, 3.833, 5.456], [3.839, 5.142, 6.232], [-1.28, 7.633, 6.277], [1.286, 5.095, 6.292], [-1.298, 2.543, 6.327], [1.284, 7.668, 6.324], [1.31, 2.558, 6.362], [-1.319, 5.113, 6.376], [-3.837, 5.112, 6.384], [2.54, 7.313, 7.14], [2.617, 2.799, 7.113], [2.596, 5.198, 7.117], [5.03, 5.141, 7.237], [0.006, 7.623, 7.241], [-2.585, 5.228, 7.27], [-0.063, 2.547, 7.309], [0.023, 5.096, 7.308], [-0.33, 8.914, 8.033], [0.152, 6.367, 8.072], [-0.066, 1.284, 8.175], [-0.02, 3.826, 8.151], [3.182, 3.896, 8.364], [-2.584, 5.525, 8.667], [2.009, 6.016, 9.308], [1.203, 2.624, 9.396], [-1.697, 3.799, 9.503], [-0.99, 6.944, 9.592], [-4.797, 4.876, 9.643], [3.119, 3.899, 10.987], [-0.853, 1.748, 11.142], [-2.873, 5.824, 11.185], [0.16, 4.809, 11.16], [1.232, 7.889, 11.171], [1.188, 2.802, 12.676], [2.185, 5.862, 12.655], [-0.88, 6.91, 12.707], [-1.881, 3.8, 12.714], [0.135, 9.951, 12.731], [-2.924, 5.88, 14.25], [1.159, 7.912, 14.288], [0.14, 4.853, 14.258], [-0.878, 1.79, 14.256], [3.21, 3.834, 14.254], [0.148, 9.969, 15.872], [-0.885, 6.884, 15.85], [-1.902, 3.839, 15.861], [2.182, 5.874, 15.832], [1.163, 2.805, 15.859], [-2.928, 5.873, 17.494], [1.157, 7.924, 17.489], [0.139, 4.846, 17.472], [-0.887, 1.788, 17.44], [3.216, 3.84, 17.452]]}}], "notes_on_the_results": {"notes": ["the search could add or remove atoms at the chemical potentials given, as if from a reservoir, and the interface energy includes what that gained; had the two crystals been their only source, with pure elements left over, the same cells would give 3.18 J/m², or less if those elements reacted in turn"]}, "run_times": ["structure search with the learned potential PET-MAD (181 atoms): 817 s on 16 vCPUs (Intel Xeon).", "r²SCAN relaxation in our DFT code (181 atoms): 216 s on 16 vCPUs (Intel Xeon).", "r²SCAN single point in our DFT code (181 atoms): 444 s on 16 vCPUs (AMD EPYC)."]}